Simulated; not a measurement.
{"property": "binding energies and charge levels of a defect pair", "host": "polar orthorhombic HfO₂", "formula": "HfO2", "space_group": "Pca2_1", "defect": "Sr on a site of Hf next to Y on a site of Hf", "symbol": "Sr_Hf–Y_Hf", "method": "The defects' values and the gaps are calculated by DFT, and not measured. The main ones are the hybrid HSE06's, with PBE0's and r²SCAN's beside them where those were obtained. The program is the DFT code, a plane-wave PAW code, at 420 eV, with one mean-value k-point in each supercell. In every functional the cell is held at r²SCAN's lattice, and the host's sites and the distances between them are r²SCAN's. At each charge r²SCAN relaxed many starts in the small cell (sites, bonds made or broken, spins and random moves), and the best of those in the main cell. HSE06 then relaxed the best few at the charges that might be stable, with further starts where a carrier might settle on one atom. PBE0, whose gap is wider, relaxed HSE06's lowest states again. Charged cells have Kumagai and Oba's correction (Phys. Rev. B 89, 195205), by our own code, with the static permittivity. Band edges are the perfect crystal's in the same functional, a hybrid's from a coarse mesh plus r²SCAN's change to a fine one, and they aren't shifted to the measured gap. As a check of the size, r²SCAN's lowest structures were relaxed again in the large cell. There is no spin–orbit coupling, dispersion term or vibrational energy. Each run's spin is collinear and fixed. Open shells with no net spin were tried only on dangling bonds in a covalent crystal, or where some moments had turned over by themselves. Holes on separate anions were mostly tried only with parallel spins, so their net spin is undecided.", "known_error": "Against 60 measured levels of pairs, most of them in Si and none a deep one in an oxide, this method's HSE06 missed by 0.09 eV on average and by at most 0.42, so close levels or spins may be in the wrong order, and 14 of the 60 came out metastable or at or beyond a band's edge. Against 18 measured binding energies HSE06 missed by 0.21 eV on average and by at most 0.74, nearly always binding too strongly. Other functionals' values weren't checked against measurements. Levels in wide-gap oxides and nitrides are probably less sure, since they move with the share of exact exchange. The large cell moved about 95% of r²SCAN's levels and bindings by 0.09 eV or less, though it tends to move a layered host's further. Searching 61 defects again, with three times the random moves, found a lower state in HSE06 for 5 of them, by 0.2 to 0.5 eV, and at 7 of 183 stable charges.", "definitions": "The two parts are nearest neighbours of their kinds of site, and an interstitial lies beside its partner or on an atom beside it. A binding energy is the separate parts' energy less the pair's, so it's positive where they attract. At a fixed charge the parts share it in the cheapest way that their counted states allow, which may leave a hole (h⁺) or an electron (e⁻) to the crystal. At a given Fermi level each has its own stable charge, and electrons come and go at that level. A neutral defect is the lowest of its neutral state and its charged ones with their carriers given to the crystal, at the band's edge or self-trapped. Each charge has the lowest sites, shape and spin that were found for it, so a level may join states on unlike sites. Levels are thermodynamic. Stable charges, structures and unlabelled values are HSE06's. A level at or just beyond an edge is of a localised state, and may lie inside the real gap, above all where HSE06's is too narrow. Another functional's values are for the same charges, from its own valence band, and may lie outside its own gap. They're left out where no such state was obtained in it, or its lowest isn't counted. A state isn't counted if a carrier has over 30% of its weight spread on the far half of the atoms, so shallow, hydrogen-like levels are missing, and such a donor or acceptor shows as charged across the gap. Nor is one in which the host breaks down at an extreme charge, by joining its anions with more holes than the parts bring or by further atoms leaving their sites, though most that have a milder charge's shape do count, as do most pairs with v_O at +2. Such states weren't searched in full. A state's energy is its cell's less the perfect cell's, with its electrons exchanged at the valence band's top and no reservoir for its atoms. Its nearest atoms are in Å from its middle. An atom's moment is the spin in its share of the cell, which can be a neighbour's dangling bond's. A small v is a vacancy.", "notes_with_values_in_HSE06_unless_they_name_another_method": ["At charges of +5 and above the search is much less sure in this polar host. In HSE06, like defects in polar HfO₂ and Hf₀.₅Zr₀.₅O₂ differed there by up to 2 eV.", "Some of these results are doubtful; see the notes after them."], "band_gap_eV": {"HSE06": 6.08, "PBE0": 6.85, "r2SCAN": 4.94}, "binding_energies": {"at_fixed_charge": [{"reaction": "Sr_Hf(+2) + Y_Hf(0) → Sr_Hf–Y_Hf(+2)", "doubt": "Undecided, since in HSE06 it would move by -0.6 eV with the rearranged states that aren't counted.", "binding_eV": {"HSE06": 0.27, "PBE0": 0.28, "r2SCAN": 0.24}}, {"reaction": "Sr_Hf(+1) + Y_Hf(0) → Sr_Hf–Y_Hf(+1)", "binding_eV": {"HSE06": 0.43, "PBE0": 0.43, "r2SCAN": 0.38, "r2SCAN_in_the_large_cell": 0.42}}, {"reaction": "Sr_Hf(+1) + Y_Hf(-1) → Sr_Hf–Y_Hf(0)", "binding_eV": {"HSE06": 0.37, "PBE0": 0.38, "r2SCAN": 0.36, "r2SCAN_in_the_large_cell": 0.4}}, {"reaction": "Sr_Hf(0) + Y_Hf(-1) → Sr_Hf–Y_Hf(-1)", "binding_eV": {"HSE06": 0.18, "PBE0": 0.19, "r2SCAN": 0.18, "r2SCAN_in_the_large_cell": 0.21}}, {"reaction": "Sr_Hf(-2) + Y_Hf(-1) → Sr_Hf–Y_Hf(-3)", "binding_eV": {"HSE06": -0.31, "PBE0": -0.31, "r2SCAN": -0.31, "r2SCAN_in_the_large_cell": -0.29}}], "by_fermi_level_in_HSE06": [{"fermi_level": "the host's own trapped hole's", "reaction": "Sr_Hf(+2) + Y_Hf(+1) + e⁻ → Sr_Hf–Y_Hf(+2)", "doubt": "Undecided, since in HSE06 it would move by -0.6 eV with the rearranged states that aren't counted.", "binding_eV": {"HSE06": 0.12}}, {"fermi_level": "mid-gap", "reaction": "Sr_Hf(-2) + Y_Hf(-1) → Sr_Hf–Y_Hf(-3)", "binding_eV": {"HSE06": -0.31}}, {"fermi_level": "the conduction band's bottom", "reaction": "Sr_Hf(-2) + Y_Hf(-1) → Sr_Hf–Y_Hf(-3)", "binding_eV": {"HSE06": -0.31}}], "between_neutral_defects_in_HSE06": {"binding_eV": {"HSE06": 0.5}, "with_their_carriers_in_the_crystal": []}}, "stable_charges_in_HSE06": [2, 1, 0, -1, -3], "charge_transition_levels": [{"transition": "(+2/+1)", "above_valence_band_eV": {"HSE06": 0.41, "PBE0": 0.79, "r2SCAN": -0.19}, "below_conduction_band_in_HSE06_eV": 5.68}, {"transition": "(+1/0)", "above_valence_band_eV": {"HSE06": 0.64, "PBE0": 1.02, "r2SCAN": 0.04, "r2SCAN_in_the_large_cell": 0.05}, "below_conduction_band_in_HSE06_eV": 5.44}, {"transition": "(0/-1)", "above_valence_band_eV": {"HSE06": 0.9, "PBE0": 1.28, "r2SCAN": 0.25, "r2SCAN_in_the_large_cell": 0.27}, "below_conduction_band_in_HSE06_eV": 5.19}, {"transition": "(-1/-3)", "above_valence_band_eV": {"HSE06": 1.43, "PBE0": 1.82, "r2SCAN": 0.6, "r2SCAN_in_the_large_cell": 0.61}, "below_conduction_band_in_HSE06_eV": 4.65}], "levels_of_metastable_charges_between": [{"transition": "(-1/-2)", "above_valence_band_eV": {"HSE06": 1.6, "r2SCAN": 0.61}, "below_conduction_band_in_HSE06_eV": 4.49}, {"transition": "(-2/-3)", "above_valence_band_eV": {"HSE06": 1.27, "r2SCAN": 0.58}, "below_conduction_band_in_HSE06_eV": 4.82}], "parts_alone": {"Sr_Hf": {"stable_charges_in_HSE06": [2, 1, 0, -2], "charge_transition_levels": [{"transition": "(+2/+1)", "above_valence_band_eV": {"HSE06": 0.56, "PBE0": 0.94, "r2SCAN": -0.04, "r2SCAN_in_the_large_cell": -0.04}, "below_conduction_band_in_HSE06_eV": 5.53}, {"transition": "(+1/0)", "above_valence_band_eV": {"HSE06": 0.71, "PBE0": 1.09, "r2SCAN": 0.07, "r2SCAN_in_the_large_cell": 0.08}, "below_conduction_band_in_HSE06_eV": 5.37}, {"transition": "(0/-2)", "above_valence_band_eV": {"HSE06": 1.18, "PBE0": 1.57, "r2SCAN": 0.35, "r2SCAN_in_the_large_cell": 0.36}, "below_conduction_band_in_HSE06_eV": 4.9}], "levels_of_metastable_charges_between": [{"transition": "(0/-1)", "above_valence_band_eV": {"HSE06": 1.29, "PBE0": 1.67, "r2SCAN": 0.29, "r2SCAN_in_the_large_cell": 0.31}, "below_conduction_band_in_HSE06_eV": 4.79}, {"transition": "(-1/-2)", "above_valence_band_eV": {"HSE06": 1.08, "PBE0": 1.46, "r2SCAN": 0.42, "r2SCAN_in_the_large_cell": 0.42}, "below_conduction_band_in_HSE06_eV": 5.01}]}, "Y_Hf": {"stable_charges_in_HSE06": [1, 0, -1], "charge_transition_levels": [{"transition": "(+1/0)", "above_valence_band_eV": {"HSE06": 0.45, "PBE0": 0.83, "r2SCAN": -0.12, "r2SCAN_in_the_large_cell": -0.1}, "below_conduction_band_in_HSE06_eV": 5.64}, {"transition": "(0/-1)", "above_valence_band_eV": {"HSE06": 0.59, "PBE0": 0.96, "r2SCAN": 0.01, "r2SCAN_in_the_large_cell": 0.03}, "below_conduction_band_in_HSE06_eV": 5.5}]}}, "states": [{"method": "HSE06", "charge": 2, "stable_for_fermi_levels_eV": [0.0, 0.41], "net_spin_μB": 3, "structure": "One Sr lies on a 7-fold site of Hf, with 8 O at 2.33 to 2.90 Å. One Y lies 0.44 Å from a 7-fold site of Hf, with 8 O at 2.10 to 2.53 Å. Those two atoms are 3.70 Å apart. Of the host's other atoms, these have drawn together: O–O from 2.52 to 1.46 Å. Its largest moments, in μB, are 0.78 on O, 0.69 on O, 0.49 on O, 0.49 on O and 0.25 on O.", "energy_eV": {"HSE06": 24054.711}, "of_which_Kumagai_Oba_correction_eV": -0.147, "nearest_atoms": ["Sr 1.42 -1.17 -0.16", "Y -1.42 1.17 0.16", "O -1.95 -0.56 -0.91", "O -2.66 2.46 1.28", "O 0.56 1.04 -0.88", "O -0.28 0.14 1.79", "O 0.06 -2.46 1.23", "O -2.73 2.35 -1.38", "O -0.13 -2.48 -1.47", "O 0.13 2.39 -1.26", "O 0.08 2.76 1.25", "O 2.33 -0.16 1.88", "O 2.73 -2.80 -1.45", "O 3.63 -0.28 -0.92", "O -2.99 -0.22 1.56", "O 2.84 -2.80 1.25", "O 4.58 0.31 1.73", "O 5.82 0.28 -0.78", "O 4.71 -4.77 1.75"], "next_state_found": {"method": "HSE06", "higher_by_eV": {"HSE06": 0.0}, "net_spin_μB": 1, "structure": "One Sr lies on a 7-fold site of Hf, with 8 O at 2.33 to 2.90 Å. One Y lies 0.45 Å from a 7-fold site of Hf, with 8 O at 2.10 to 2.52 Å. Those two atoms are 3.71 Å apart. Of the host's other atoms, these have drawn together: O–O from 2.52 to 1.46 Å. Its largest moments, in μB, are 0.78 on O, -0.69 on O, 0.48 on O, 0.48 on O and -0.24 on O. With opposed moments it may be a broken-symmetry stand-in, in which case the true spin state and the gaps to other spins may differ."}}, {"method": "HSE06", "charge": 1, "stable_for_fermi_levels_eV": [0.41, 0.64], "net_spin_μB": 2, "structure": "One Sr lies on a 7-fold site of Hf, with 8 O at 2.33 to 2.92 Å. One Y lies 0.44 Å from a 7-fold site of Hf, with 8 O at 2.10 to 2.53 Å. Those two atoms are 3.70 Å apart. Of the host's other atoms, these have drawn together: O–O from 2.52 to 1.46 Å. Its largest moments, in μB, are 0.69 on O, 0.51 on O, 0.46 on O and 0.25 on O.", "energy_eV": {"HSE06": 24055.116}, "of_which_Kumagai_Oba_correction_eV": -0.115, "nearest_atoms": ["Sr 1.42 -1.18 -0.16", "Y -1.42 1.18 0.16", "O -2.64 2.45 1.30", "O -1.95 -0.56 -0.91", "O 0.56 1.04 -0.87", "O -0.29 0.15 1.80", "O -2.73 2.36 -1.37", "O 0.03 -2.45 1.22", "O 0.13 2.39 -1.25", "O -0.15 -2.47 -1.47", "O 0.08 2.76 1.25", "O 2.73 -2.81 -1.43", "O 2.32 -0.14 1.88", "O 2.78 -2.73 1.24", "O 3.63 -0.27 -0.91", "O -3.00 -0.22 1.57", "O 4.57 0.32 1.74", "O 5.82 0.29 -0.78"], "next_state_found": {"method": "HSE06", "higher_by_eV": {"HSE06": 0.12}, "net_spin_μB": 2, "structure": "One Sr lies on a 7-fold site of Hf, with 8 O at 2.35 to 2.74 Å. One Y lies 0.44 Å from a 7-fold site of Hf, with 8 O at 2.10 to 2.53 Å. Those two atoms are 3.67 Å apart. Of the host's other atoms, these have drawn together: O–O from 2.52 to 1.46 Å. Its largest moments, in μB, are 0.71 on O, 0.52 on O, 0.43 on O and 0.21 on O."}}, {"method": "HSE06", "charge": 0, "stable_for_fermi_levels_eV": [0.64, 0.9], "net_spin_μB": 1, "structure": "One Sr lies on a 7-fold site of Hf, with 8 O at 2.33 to 2.86 Å. One Y lies 0.44 Å from a 7-fold site of Hf, with 8 O at 2.10 to 2.53 Å. Those two atoms are 3.66 Å apart. Of the host's other atoms, these have drawn together: O–O from 2.52 to 1.46 Å. Its largest moments, in μB, are 0.70 on O and 0.22 on O.", "energy_eV": {"HSE06": 24055.756}, "of_which_Kumagai_Oba_correction_eV": 0, "nearest_atoms": ["Sr 1.40 -1.17 -0.14", "Y -1.40 1.17 0.14", "O -2.61 2.45 1.28", "O -1.91 -0.57 -0.91", "O 0.58 1.07 -0.88", "O -0.25 0.15 1.78", "O 0.04 -2.47 1.24", "O -2.71 2.36 -1.37", "O 3.39 -0.23 -0.99", "O 0.14 2.41 -1.26", "O -0.13 -2.50 -1.48", "O 0.11 2.76 1.24", "O 2.33 -0.16 1.90", "O 2.73 -2.84 -1.43", "O 2.81 -2.74 1.24", "O -2.96 -0.23 1.56", "O 4.61 0.29 1.70"], "next_state_found": {"method": "HSE06", "higher_by_eV": {"HSE06": 0.07}, "net_spin_μB": 1, "structure": "One Y lies on a 7-fold site of Hf, with 8 O at 2.10 to 3.03 Å. One Sr lies on a 7-fold site of Hf, with 8 O at 2.33 to 2.83 Å. One O lies between the sites, with 1 O at 1.45 Å, 1 Hf at 2.08 Å, 1 Y at 2.22 Å and 1 Sr at 2.73 Å. A 3-fold site of O is empty, 2.32 Å from the Y, 1.75 Å from the Sr and 1.02 Å from the O. Of the host's other atoms, these have drawn together: Hf–O from 3.25 to 2.28 Å. Its largest moments, in μB, are 0.70 on O and 0.24 on O."}}, {"method": "HSE06", "charge": -1, "stable_for_fermi_levels_eV": [0.9, 1.43], "net_spin_μB": 0, "structure": "One Sr lies on a 7-fold site of Hf, with 8 O at 2.32 to 3.00 Å. One Y lies 0.44 Å from a 7-fold site of Hf, with 8 O at 2.10 to 2.59 Å. Those two atoms are 3.68 Å apart. Of the host's other atoms, these have drawn together: O–O from 2.52 to 1.46 Å.", "energy_eV": {"HSE06": 24056.654}, "of_which_Kumagai_Oba_correction_eV": 0.24, "nearest_atoms": ["Sr 1.41 -1.18 -0.12", "Y -1.41 1.18 0.12", "O -2.62 2.44 1.26", "O -1.92 -0.57 -0.93", "O -0.42 0.20 1.82", "O 0.58 1.04 -0.90", "O 0.01 -2.47 1.22", "O -2.73 2.36 -1.40", "O 3.40 -0.25 -0.98", "O 0.12 2.37 -1.29", "O 2.17 -0.32 2.01", "O 0.13 2.73 1.22", "O -0.13 -2.49 -1.50", "O 2.73 -2.84 -1.45", "O 2.81 -2.78 1.21", "O -3.03 -0.26 1.54"], "next_state_found": {"method": "HSE06", "higher_by_eV": {"HSE06": 0.03}, "net_spin_μB": 0, "structure": "One Y lies on a 7-fold site of Hf, with 7 O at 2.10 to 2.37 Å. One Sr lies on a 7-fold site of Hf, with 8 O at 2.32 to 2.91 Å. Those two atoms are 3.65 Å apart. Of the host's other atoms, these have drawn together: O–O from 2.52 to 1.45 Å and Hf–O from 3.25 to 2.33 Å."}}, {"method": "HSE06", "charge": -2, "stable_for_fermi_levels_eV": null, "net_spin_μB": 1, "structure": "One Sr lies on a 7-fold site of Hf, with 8 O at 2.30 to 3.11 Å. One Y lies on a 7-fold site of Hf, with 8 O at 2.14 to 2.96 Å. Those two atoms are 3.72 Å apart. Its largest moments, in μB, are 0.64 on O and 0.31 on O.", "energy_eV": {"HSE06": 24058.251}, "of_which_Kumagai_Oba_correction_eV": 0.637}, {"method": "HSE06", "charge": -3, "stable_for_fermi_levels_eV": [1.43, 6.08], "net_spin_μB": 0, "structure": "One Sr lies on a 7-fold site of Hf, with 8 O at 2.26 to 3.09 Å. One Y lies on a 7-fold site of Hf, with 8 O at 2.16 to 3.01 Å. Those two atoms are 3.81 Å apart.", "energy_eV": {"HSE06": 24059.518}, "of_which_Kumagai_Oba_correction_eV": 1.193, "nearest_atoms": ["Sr 1.42 0.01 1.26", "Y -1.42 -0.01 -1.26", "O -0.54 1.73 -2.17", "O -0.14 -1.27 -0.06", "O 0.43 1.79 0.29", "O -3.28 0.99 -2.08", "O -2.06 0.97 0.68", "O -2.58 -1.49 -2.60", "O -0.04 -1.17 2.62", "O -2.78 -1.45 0.02", "O 0.18 -1.11 -2.62", "O 3.38 1.04 0.39", "O 2.09 0.98 3.37", "O 2.80 -1.51 2.60", "O 2.70 -1.57 -0.12"], "next_state_found": {"method": "HSE06", "higher_by_eV": {"HSE06": 0.15}, "net_spin_μB": 0, "structure": "One Y lies on a 7-fold site of Hf, with 7 O at 2.13 to 2.37 Å. One Sr lies on a 7-fold site of Hf, with 7 O at 2.22 to 2.46 Å. Those two atoms are 3.71 Å apart."}}], "search": {"charges_tried": [-8, -7, -6, -5, -4, -3, -2, -1, 0, 1, 2], "r2SCAN_relaxations_in_the_small_cell": 578, "r2SCAN_relaxations_in_the_main_cell": 71, "HSE06_relaxations": 60}, "host_crystal": {"lattice": "relaxed in r²SCAN", "primitive_cell_Å": ["0.0000 5.0304 0.0000", "0.0000 0.0000 5.0591", "5.2463 0.0000 0.0000"], "atoms_Å": ["Hf 0.1704 1.1720 0.0018", "Hf 5.0759 3.8585 2.5313", "Hf 2.4527 1.1720 2.5313", "Hf 2.7936 3.8585 0.0018", "O 0.6975 2.1630 1.8247", "O 4.5489 2.8675 4.3542", "O 1.9257 2.1630 4.3542", "O 3.3206 2.8675 1.8247", "O 1.2181 4.8348 3.7957", "O 4.0283 0.1956 1.2662", "O 1.4051 4.8348 1.2662", "O 3.8412 0.1956 3.7957"], "static_permittivity_in_r2SCAN_xx_yy_zz": [19.2, 23.7, 22.0], "supercells": {"small": {"atoms": 96, "nearest_image_Å": 10.5}, "main": {"atoms": 144, "nearest_image_Å": 12.4, "matrix": [[-2, 1, -1], [1, -2, -1], [-1, -2, 1]], "k_point": [0.188, 0.187, -0.25]}, "large": {"atoms": 312, "nearest_image_Å": 16}}}, "notes_on_the_results": {"notes_with_values_in_HSE06_unless_they_name_another_method": ["In HSE06 this host's cell holds several electrons about 0.5 eV under the conduction band even around isovalent Zr, so a level within 0.7 eV of that band may be partly the host's own.", "Sr_Hf–Y_Hf(+2) has another spin within 0.1 eV, so its spin is undecided.", "Sr_Hf–Y_Hf(+2) has more bonds between the host's anions than at -3, so its further holes may be held by the rearranged host as much as by the defect.", "Sr_Hf–Y_Hf(+1) has more bonds between the host's anions than at -3, so its further holes may be held by the rearranged host as much as by the defect.", "As the cell gives it, Sr_Hf–Y_Hf would also take the charge -7 within 0.7 eV of the conduction band. That isn't counted, as those electrons may be the host's own, and so may those of any level as near to that band.", "Sr_Hf–Y_Hf(+1) has a state in which atoms of the host have joined or left their sites to take the further holes, which isn't counted. It would lie under the less positive charges for a Fermi level below 1.11 eV. The state that is given lies 0.68 eV above it.", "Sr_Hf(+2) has more bonds between the host's anions than at -2, so its further holes may be held by the rearranged host as much as by the defect.", "Sr_Hf(+1) has more bonds between the host's anions than at -2, so its further holes may be held by the rearranged host as much as by the defect.", "As the cell gives it, Sr_Hf would also take the charge -4, -6 and -7 within 0.7 eV of the conduction band. That isn't counted, as those electrons may be the host's own, and so may those of any level as near to that band.", "Sr_Hf(-8) has a state in which atoms of the host have left their sites to take the further electrons, which isn't counted. It would lie under the more positive charges for a Fermi level above 5.94 eV.", "Sr_Hf(+2) has a state in which atoms of the host have joined or left their sites to take the further holes, which isn't counted. It would lie under the less positive charges for a Fermi level below 0.95 eV. The state that is given lies 0.62 eV above it.", "As the cell gives it, Y_Hf would also take the charge -5 within 0.7 eV of the conduction band. That isn't counted, as those electrons may be the host's own, and so may those of any level as near to that band.", "Y_Hf(+1) has a state in which atoms of the host have joined or left their sites to take the further holes, which isn't counted. It would lie under the less positive charges for a Fermi level below 0.81 eV. The state that is given lies 0.58 eV above it.", "Y_Hf(+2) has a state in which atoms of the host have joined or left their sites to take the further holes, which isn't counted. It would lie under the less positive charges for a Fermi level below 0.64 eV.", "In HSE06 the host traps a hole by itself, 0.30 eV from the band's edge, so a further one that a defect holds no more than 0.05 eV deeper isn't counted."]}, "run_times": ["search of many r²SCAN relaxations, four at a time, in the small cell, 14 runs (96 atoms): 1,295 to 5,064 s each on 16 vCPUs (AMD EPYC, Intel Xeon).", "r²SCAN relaxation, in the main cell, 72 runs: 77 to 851 s each on 8 vCPUs (AMD EPYC, Intel Xeon).", "HSE06 band edges, in the primitive cell (12 atoms): 27 s on 32 vCPUs (AMD EPYC).", "r²SCAN band edges, in the primitive cell, 2 runs (12 atoms): 8 to 29 s each on 32 vCPUs (AMD EPYC).", "HSE06 relaxation, in the main cell, 61 runs: 7 to 46 s each on one H100.", "r²SCAN relaxation, in the large cell, 9 runs: 5 to 18 s each on one H100.", "PBE0 relaxation, in the main cell, 9 runs: 6 to 12 s each on one H100.", "PBE0 band edges, in the primitive cell (12 atoms): 25 s on 32 vCPUs (AMD EPYC)."]}